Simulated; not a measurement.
{"formula": "Cu3O2(SO4)", "space_group": "P2_1", "property": "magnetic ground state among collinear orders", "method": {"name": "r²SCAN+U (U = 3 eV on Cu)", "program": "dft", "known_error": "It can choose the wrong order, or give one to a crystal that really has none, and on three antiferromagnets of divalent Cu in our tests, r²SCAN with a U made the strongest coupling 1.3 to 1.9 times the measured one. Its competing phases and elements may have used any of our builds. Put on one zero, their energies agreed within 0.13 meV per atom in nine of ten, but about one magnetic run in fifty ended in another state."}, "notes": ["The moments are spins alone, and a site's is that within a sphere whose radius is about 0.4 of its atom's shortest bond.", "A label such as Cu1 counts that element's sites, in the structure's order.", "In our tests on ten oxides and oxychlorides of divalent Cu, the gap in r²SCAN with a U missed measured ones by 0.4 eV on average, and was from 1.0 too narrow to 0.4 too wide."], "caution": "Some of these results are doubtful; see the notes after them.", "structure": {"cell": {"a": 6.213, "b": 5.168, "c": 7.09, "beta": 102.35}, "sites": [["Cu", "2a", 0.0474, 0, 0.4677], ["Cu", "2a", 0.1292, 0.9587, 0.8593], ["Cu", "2a", 0.3931, 0.4821, 0.7009], ["S", "2a", 0.341, 0.5178, 0.1582], ["O", "2a", 0.124, 0.6158, 0.0368], ["O", "2a", 0.1405, 0.2418, 0.6794], ["O", "2a", 0.1788, 0.7418, 0.6536], ["O", "2a", 0.3073, 0.2602, 0.2367], ["O", "2a", 0.4082, 0.7018, 0.3221], ["O", "2a", 0.4993, 0.0134, 0.966]], "relaxed_in": "r²SCAN+U (U = 3 eV on Cu)", "starting_structure": "a calculated one from the Alexandria database"}, "values": {"magnetic_order": "antiferromagnetic", "kind_of_order_is_decided_in_this_method": true, "net_moment_μB_per_formula_unit": 0.0, "site_moments_μB": {"Cu1": [0.62, -0.62], "Cu2": [0.64, -0.64], "Cu3": [0.64, -0.64]}, "list_of_orders": [{"order": "the ground state's order (spins opposed in 1/3 of the Cu–Cu pairs at 2.75 Å, all at 3.35 Å, all at 3.59 Å, all at 3.79 Å and half at 3.89 Å)", "energy_meV_per_magnetic_atom": -50}, {"order": "spins opposed in 1/3 of the Cu–Cu pairs at 2.75 Å, all at 3.35 Å, all at 3.59 Å, none at 3.79 Å and none at 3.89 Å", "energy_meV_per_magnetic_atom": -49}, {"order": "spins opposed in 1/3 of the Cu–Cu pairs at 2.75 Å, all at 3.35 Å, all at 3.59 Å, none at 3.79 Å and all at 3.89 Å", "energy_meV_per_magnetic_atom": -49}, {"order": "spins opposed in 1/3 of the Cu–Cu pairs at 2.75 Å, half at 3.35 Å, half at 3.59 Å, all at 3.79 Å and none at 3.89 Å", "energy_meV_per_magnetic_atom": -38}, {"order": "spins opposed in all of the Cu–Cu pairs at 2.75 Å, none at 3.35 Å, none at 3.59 Å, none at 3.79 Å and none at 3.89 Å", "energy_meV_per_magnetic_atom": -6.2}, {"order": "parallel spins", "energy_meV_per_magnetic_atom": 0}]}, "ground_state": {"method": "r²SCAN+U", "program": "dft", "energy_above_hull_meV_per_atom": 79}, "notes_on_the_results": {"notes": ["By their coarse meshes of k-points, the list's energies can be several meV off.", "The crystal's relaxation began in space group Cmc2_1 with 20 atoms in the primitive cell, and didn't keep that symmetry.", "Spins are opposed in all of the Cu1–Cu1 pairs at 2.71 Å and in none of the Cu1–Cu2 pairs at 2.72 Å. The pairs that O bridges at over 140° are Cu–O–Cu at 3.60 Å (143°) and 3.65 Å (140°), all opposed.", "This is the lowest state found from 21 collinear starts. The list's distances and energies, per Cu, are from rougher runs with fewer k-points, on the structure to which parallel spins first relaxed. With the two compared states relaxed and with the full k-points, this state lies 55 meV per Cu below parallel spins. The list leaves out further states, from −35 up.", "Parallel spins gain 15.4 meV per Cu by a distortion that changes the crystal's symmetry, to which an opposed order led, and the comparison allows for that.", "The electrons with a U may settle in several states, and this is the lowest that a search found in this cell."]}}